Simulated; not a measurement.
{"material": "amorphous Hf₆₆Si₃₄ oxide", "family": "amorphous high-κ oxides", "design": {"base": "Hf", "second": "Si", "second_percent": 34, "third": null, "third_percent": 0, "fourth": null, "fourth_percent": 0, "nitrogen": 0}, "nominal_atomic_percent": {"Hf": 22.0, "O": 66.67, "Si": 11.33}, "method": "The learned potential PET-MAD-S 1.6 cooled 6 melts of about 100 atoms (starting temperature 4000 to 4400 K) at 88 to 97 K/ps, with its pressure corrected to DFT's, to 45% of their starting temperature, and then to 300 K in a few ps. r²SCAN+rVV10 then relaxed each glass's atoms and volume at 0 K. Springs kept the hot anions from pairing. So fast a quench leaves more disorder than a real glass has, and the composition may really crystallise or unmix. VASP then calculated the cells in r²SCAN+rVV10 at one k-point, without spin. A cell counts as relaxed if no force is over 0.15 eV/Å. A learned potential proposes how the ions follow a strain or a field, and directions in which it slides are pinned. That can leave one cell's modulus a fifth too high. The moduli are Voigt's averages, an upper bound. Neighbours are counted within 1.32 times the cation's usual distance to its three nearest anions, and their means are over the cations. The mean bond length averages each kind of bond's median. The formation energy is from the elements' crystals and molecules, whose runs had their own cutoff and k-meshes, with no correction. The electrons' responses are plain r²SCAN's. The spectrum is of independent electrons on a finer mesh, with the empty bands raised by HSE06's shift. Tauc's line is fitted where α is 30,000 to 200,000 per cm, and no gap is given where it ends well below the cells' lowest transitions. The index is at 633 nm, from ε∞ in a finite field, with that spectrum's dispersion.", "check_against_measurements": {"summary": "Against measurements on dense films and bulk glasses of oxides and oxynitrides, this method's mean error, and its root-mean-square error in a change, were: density 1% low and 5% (45 cases); Young's modulus 18% low and 21% (29 cases); index 1% high and 3% (34 cases); dielectric constant κ 3% low and 37% (76 cases); Tauc gap 13% low and 23% (31 cases, and 1 with no value). Over amorphous materials of all sorts, they were 1% high and 2% for 50 bond lengths, and 1% high and 13% for 53 coordination numbers. No formation energy or thermal conductivity was compared.", "properties": {"density": {"bar": "met", "least_change_taken_as_resolved": "12%"}, "Young's modulus": {"bar": "missed, with an error in a change of 21% (23% among films), against a bar of 11% and 64% for predicting no change", "least_change_taken_as_resolved": "26%"}, "refractive index": {"bar": "missed, with an error in a change of 4.1% among films, against a bar of 3.5% and 19% for predicting no change", "least_change_taken_as_resolved": "7%"}, "dielectric constant κ": {"bar": "missed, with an error in a change of 37% (45% among films), against a bar of 15% and 90% for predicting no change", "least_change_taken_as_resolved": "57%"}, "Tauc gap": {"bar": "missed, with an error in a change of 23%, against a bar of 9% and 39% for predicting no change", "least_change_taken_as_resolved": "26%"}, "mean bond length": {"bar": "missed, with an error in a change of 2.7% among films, against a bar of 2% and 22% for predicting no change", "least_change_taken_as_resolved": "4%"}, "mean coordination number": {"bar": "missed, with an error in a change of 13% (15% among films), against a bar of 10% and 69% for predicting no change", "least_change_taken_as_resolved": "17%"}}}, "density_g_per_cm3": {"mean": 6.834, "standard_error": 0.078, "cells": 6}, "youngs_modulus_gpa": {"mean": 106.375, "standard_error": 6.129, "cells": 5}, "refractive_index": {"mean": 1.885, "standard_error": 0.013, "cells": 4}, "static_dielectric_constant": {"mean": 11.991, "standard_error": 0.308, "cells": 4}, "tauc_gap_ev": {"mean": 5.778, "standard_error": 0.066, "cells": 4}, "mean_coordination": {"mean": 5.405, "standard_error": 0.034, "cells": 6}, "mean_bond_length_angstrom": {"mean": 1.981, "standard_error": 0.003, "cells": 6}, "formation_energy_ev_per_atom": {"mean": -3.431, "standard_error": 0.006, "cells": 6}, "reuss_lower_bound_on_youngs_modulus_gpa": 93.893, "neighbours": {"Hf": {"O": {"number": 6.121, "median_distance_angstrom": 2.1}}, "O": {"Hf": {"number": 2.02, "median_distance_angstrom": 2.1}, "Si": {"number": 0.682, "median_distance_angstrom": 1.63}}, "Si": {"O": {"number": 4.015, "median_distance_angstrom": 1.63}}}, "spectrum": {"note": "Near and below the gap it includes the defect states that so fast a quench leaves.", "photon_energy_ev": [4.8, 5.3, 5.8, 6.3, 6.8, 7.3, 7.8, 8.3, 8.8], "epsilon_2": [0.0, 0.0, 0.021, 0.299, 1.011, 2.213, 3.24, 3.766, 3.942]}, "notes_on_the_results": {"remarks": ["Cell 2 gave no elastic constants. They came out unstable, which this method's noise can cause.", "HSE06's highest filled and lowest empty levels at Γ, which may be a defect's, lie 5.67, 5.73, 5.55, 5.85 eV apart in the cells. It puts the six levels on each side of the gap 1.14 eV further apart, on average, than r²SCAN does.", "Tauc's line is fitted to the cells' mean r²SCAN spectrum of independent electrons, raised by that much, where α is 30,000 to 200,000 cm⁻¹. α first reaches 10,000 cm⁻¹ at 6.00 eV and 100,000 cm⁻¹ at 6.65 eV.", "The cells' own indices are 1.884, 1.879, 1.919, 1.857, and those cells' mean density is 6.889 g/cm³."]}, "run_times": ["melt and quench on the learned potential PET-MAD-S 1.6 (with VASP's single points, to correct its pressure), 6 runs (99 to 102 atoms): 6,690 to 8,865 s each on 4 vCPUs (AMD EPYC).", "r²SCAN+rVV10 relaxation in VASP, 6 runs (99 to 102 atoms): 327 to 824 s each on 16 vCPUs (AMD EPYC, Intel Xeon).", "r²SCAN response to a field in VASP, 4 runs (99 to 102 atoms): 761 to 1,850 s each on 16 vCPUs (AMD EPYC, Intel Xeon).", "r²SCAN+rVV10 force constants in VASP, 4 runs (99 to 102 atoms): 438 to 1,171 s each on 16 vCPUs (AMD EPYC, Intel Xeon).", "r²SCAN+rVV10 elastic constants in VASP, 5 runs (99 to 102 atoms): 766 to 1,408 s each on 16 vCPUs (AMD EPYC, Intel Xeon).", "HSE06 levels in VASP, 4 runs (99 to 102 atoms): 138 to 237 s each on 16 vCPUs (AMD EPYC, Intel Xeon).", "r²SCAN optical spectrum in VASP, 4 runs (99 to 102 atoms): 453 to 744 s each on 16 vCPUs (AMD EPYC, Intel Xeon).", "r²SCAN+rVV10 elastic constants in VASP, with no result: 1,277 s on 16 vCPUs (AMD EPYC)."]}